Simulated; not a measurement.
{"formula": "Sc8Ag2Zn", "space_group": "C2/m", "property": "relaxed structure and formation energy", "method": {"name": "r²SCAN", "program": "dft", "known_error": "On alloys and other crystals with few anions or none in our tests, it missed measured formation enthalpies by 0.05 eV per atom and volumes by 1.5% on average. Its competing phases and elements may have used any of our builds. Put on one zero, their energies agreed within 0.13 meV per atom in nine of ten, but about one magnetic run in fifty ended in another state."}, "notes": ["A learned potential took the relaxation's first steps, and DFT finished it. No distortion of lower symmetry was looked for, except any that an order of spins or orbitals brings, so the crystal may be unstable against one.", "The hull is built from a list of measured and predicted phases of these elements, in the same method. Most of those were relaxed by a learned potential and then loosely by DFT, which in a few left the potential's cell as it was.", "In our tests the cohesive energies of 22 transition metals missed by 0.4 eV per atom on average, and a compound carries its elements' errors in proportion.", "The states at the Fermi level are averaged over about 0.1 eV.", "A label such as Sc1 counts that element's sites, in the structure's order.", "The formation energy is relative to hcp Sc (ferromagnetic in r²SCAN, unlike the real metal; the moments lower that metal by about 40 meV per Sc atom), fcc Ag and hcp Zn.", "Our list of phases has no other structure of this formula, so none was compared."], "caution": "Some of these results are doubtful; see the notes after them.", "structure": {"cell": {"a": 16.299, "b": 4.852, "c": 6.467, "beta": 108.69}, "sites": [["Sc", "4i", 0.0961, 0, 0.4527], ["Sc", "4i", 0.1664, 0, 0.9674], ["Sc", "4i", 0.3056, 0, 0.7047], ["Sc", "4i", 0.4729, 0, 0.2137], ["Ag", "4i", 0.3177, 0, 0.2958], ["Zn", "2a", 0, 0, 0]], "relaxed_in": "r²SCAN", "before_relaxation": {"source": "a calculated one from the Alexandria database", "space_group": "C2/m", "cell": {"a": 16.286, "b": 4.852, "c": 6.501, "beta": 108.46}, "sites": [["Sc", "4i", 0.0959, 0, 0.4532], ["Sc", "4i", 0.1662, 0, 0.9647], ["Sc", "4i", 0.3071, 0, 0.7093], ["Sc", "4i", 0.4736, 0, 0.2157], ["Ag", "4i", 0.3167, 0, 0.2976], ["Zn", "2a", 0, 0, 0]]}}, "values": {"formation_energy_eV_per_atom": -0.161, "energy_above_hull_meV_per_atom": 26, "cohesive_energy_eV_per_atom": 3.75, "band_gap_eV": 0.0, "states_at_fermi_level_per_eV_per_atom": 0.41, "unenhanced_sommerfeld_coefficient_mJ_per_K2_per_mol_of_atoms": 0.98, "density_g_per_cm3": 4.39, "volume_Å3_per_atom": 22.02, "magnetic_order": "none", "kind_of_order_is_decided_in_this_method": false, "list_of_orders": [{"order": "no moments", "energy_meV_per_magnetic_atom": -0.2}, {"order": "parallel spins", "energy_meV_per_magnetic_atom": 0}], "dimensions_of_bonding": 3, "is_polar": false, "nearest_neighbours_Å": {"Sc–Ag": 2.69, "Sc–Zn": 2.79}, "neighbours": {"Sc1": "1 Zn at 2.84 Å, 2 Ag at 3.01 Å and 10 Sc at 3.15 to 3.67 Å", "Sc2": "3 Ag (1 at 2.69 and 2 at 3.02 Å), 1 Zn at 2.79 Å and 9 Sc at 3.15 to 3.67 Å", "Sc3": "3 Ag (1 at 2.71 and 2 at 3.15 Å) and 10 Sc at 3.16 to 3.62 Å", "Sc4": "1 Ag at 2.75 Å, 2 Zn at 2.90 Å and 10 Sc at 3.16 to 3.65 Å", "Ag": "9 Sc at 2.69 to 3.15 Å", "Zn": "8 Sc (2 at 2.79, 2 at 2.84 and 4 at 2.90 Å) [cube]"}, "lowest_mixture_of_other_formulas": [{"formula": "Sc2Ag", "space_group": "Fd-3m", "share_of_atoms": 0.545, "formation_energy_eV_per_atom": -0.195, "structure_is_from": "Alexandria"}, {"formula": "Sc2Zn", "space_group": "Pnma", "share_of_atoms": 0.273, "formation_energy_eV_per_atom": -0.295, "structure_is_from": "OQMD"}, {"formula": "Sc", "share_of_atoms": 0.182}], "energy_above_that_mixture_meV_per_atom": 26}, "notes_on_the_results": {"notes": ["The magnetic order is undecided, since the lowest states are too close to rank with confidence. One of them has a net moment of 0.3 μB per formula unit, and the values are for another.", "This is the lowest state found from seven collinear starts. The list's distances and energies, per magnetic atom, are from rougher runs with fewer k-points, on the structure relaxed from parallel spins. With the two compared states relaxed and with the full k-points, this state lies 1.3 meV per magnetic atom below parallel spins. The atoms that count as magnetic here are half of the Sc."]}, "run_times": {"relaxation_and_ground_state": ["The learned potential PET-MAD, first guess at the structure, which DFT may not use (11 atoms): 14 s on 4 vCPUs (AMD EPYC).", "r²SCAN single point, 2 runs (11 atoms): 11 s (200 k-points, light settings) and 25 s (48 k-points, spin-polarised) on 4 vCPUs (AMD EPYC).", "r²SCAN single point, 12 runs: from 12 s (11 atoms, 200 k-points, spin-polarised, light settings) to 94 s (22 atoms, 120 k-points, spin-polarised, light settings) on 16 vCPUs (AMD EPYC), summing to 7.5 min.", "r²SCAN relaxation, 2 runs (11 atoms, 200 k-points): 15 s (5 steps) and 45 s (spin-polarised, 6 steps) on 16 vCPUs (AMD EPYC).", "r²SCAN single point with band energies (11 atoms, 200 k-points, bands at 278 k-points): 22 s on 16 vCPUs (AMD EPYC).", "Together these used 2.4 vCPU-hours."]}}